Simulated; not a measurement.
{"formula": "AgCo2F6", "space_group": "P-1", "property": "orbital make-up of the electronic states", "method": {"name": "r²SCAN+U (U = 2.3 eV on Co), with Löwdin's projections of the states", "program": "our DFT code", "known_error": "In our tests on eleven compounds of Cr to Ni, VASP's U, which acts on other orbitals than our DFT code's, gave the d states 1 to 9 points more of the valence edge, in one made the lowest empty state another band's, and moved the d states' centre up by up to 0.4 eV and the anion's p down by up to 0.6 in the five where those were compared, while another choice of orbitals often changes a share by 10 to 60% of itself."}, "notes": ["Our DFT code projects the states on free atoms' orbitals, made orthogonal by Löwdin's method, and our own script averages over energy, so counts and shares are approximate.", "A shell's centre is the mean energy of the middle 80% of its filled states, over all its element's atoms, and its marks are the means around their 10% and 90% points. Its count includes its share of the bonds, so a formally empty shell has one too.", "What a shell has below the lowest energy that is counted, as in the 2s bands of N, O and F, is left out, so its count can be short.", "Energies are from the valence-band top, and states are counted down to −12 eV. A shell may have gaps between its marks, so its centre is a mean and needn't be a level. Weight in a distant band can pull a mark far out, and the centre too.", "The U lowers the filled states of the shell that it acts on and raises the empty ones, so these figures depend on its size.", "The shares of the highest filled and the lowest empty state are means over any states that are degenerate with them. Those within 0.3 eV can differ, since a flatter band nearby can outweigh that state.", "The rest of the states lies in shells that aren't named, such as most elements' outer s, or in no orbital, as between the atoms. Most metals' empty p shells aren't projected on, so their neighbours' counts and shares take in part of that weight.", "The remaining notes are on the crystal's structure and ground state.", "r²SCAN+U can choose the wrong magnetic order, or give one to a crystal that really has none."], "caution": "The crystal's structure or ground state is in some doubt; see the notes after the results.", "values": {"filled_shells": {"Ag 4d": {"electrons_per_atom": 9.4, "centre_eV": -2.28, "lower_mark_eV": -4.9, "upper_mark_eV": -0.9}, "Co 3d": {"electrons_per_atom": 7.1, "centre_eV": -2.51, "lower_mark_eV": -5.7, "upper_mark_eV": -0.2}, "F 2p": {"electrons_per_atom": 5.7, "centre_eV": -4.02, "lower_mark_eV": -5.9, "upper_mark_eV": -1.6}}, "shares_within_0.3_eV_of_the_valence_band_top_percent": {"Co 3d": 71, "F 2p": 18, "Ag 4d": 10, "the rest": 1}, "shares_within_0.3_eV_of_the_conduction_band_bottom_percent": {"Ag 4d": 49, "F 2p": 30, "Co 3d": 19, "the rest": 2}, "shares_of_the_highest_filled_state_percent": {"Co 3d": 65, "F 2p": 23, "Ag 4d": 12, "the rest": 1}, "shares_of_the_lowest_empty_state_percent": {"Ag 4d": 50, "F 2p": 29, "Co 3d": 19, "the rest": 3}}, "structure": {"cell": {"a": 4.713, "b": 5.225, "c": 5.282, "alpha": 117.65, "beta": 92.86, "gamma": 90.95}, "sites": [["Ag", "1a", 0, 0, 0], ["Co", "2i", 0.4985, 0.6647, 0.3298], ["F", "2i", 0.2708, 0.9916, 0.3416], ["F", "2i", 0.275, 0.3387, 0.9862], ["F", "2i", 0.2795, 0.6357, 0.6308]], "relaxed_in": "r²SCAN+U (U = 2.3 eV on Co)", "starting_structure": "a calculated one from the Alexandria database"}, "ground_state": {"method": "r²SCAN+U", "program": "our DFT code", "energy_above_hull_meV_per_atom": 38, "magnetic_order": "antiferromagnetic"}, "notes_on_the_results": {"notes": ["The remaining notes are on the crystal's structure and ground state.", "The crystal's relaxation began in space group P-31m with 9 atoms in the primitive cell, and didn't keep that symmetry.", "The electrons with a U may settle in several states, and this is the lowest that a search found in this cell.", "The crystal has moments on Ag, which has no U, and in our tests on such compounds so narrow a gap in r²SCAN+U was typically a seventh of HSE06's."]}, "run_times": {"this_property": ["Our DFT code, r²SCAN+U single point with density of states (18 atoms, 150 k-points, 972-point k-mesh for the density of states, spin-polarised): 5.3 min on 16 vCPUs (AMD EPYC)."]}}